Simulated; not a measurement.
{"formula": "ZnS", "space_group": "P3m1", "property": "relaxed structure and formation energy", "method": {"name": "r²SCAN", "program": "dft", "known_error": "On compounds other than oxides and halides in our tests, it missed measured formation enthalpies by 0.06 eV per atom and volumes by 1.6% on average. Its competing phases and elements may have used any of our builds. Put on one zero, their energies agreed within 0.13 meV per atom in nine of ten, but about one magnetic run in fifty ended in another state."}, "notes": ["A learned potential took the relaxation's first steps, and DFT finished it. No distortion of lower symmetry was looked for, except any that an order of spins or orbitals brings, so the crystal may be unstable against one.", "The hull is built from a list of measured and predicted phases of these elements, in the same method. Most of those were relaxed by a learned potential and then loosely by DFT, which in a few left the potential's cell as it was.", "A label such as Zn1 counts that element's sites, in the structure's order.", "The formation energy is relative to hcp Zn and orthorhombic S₈.", "The gap in r²SCAN is typically 20 to 30% too narrow, by our tests."], "values": {"formation_energy_eV_per_atom": -0.981, "energy_above_hull_meV_per_atom": 0, "cohesive_energy_eV_per_atom": 3.19, "band_gap_eV": 2.71, "gap_is_direct": true, "least_direct_gap_eV": 2.71, "density_g_per_cm3": 4.13, "volume_Å3_per_atom": 19.57, "magnetic_order": "none", "dimensions_of_bonding": 3, "is_polar": true, "nearest_neighbours_Å": {"Zn–S": 2.33}, "neighbours": {"Zn1, Zn2, Zn3, Zn4, Zn5, Zn6, Zn7, Zn8, Zn9, Zn10, Zn11, Zn12, Zn13, Zn14, Zn15, Zn16, Zn17, Zn18, Zn19, Zn20, Zn21, Zn22, Zn23 and Zn24": "4 S at 2.33 to 2.34 Å [ZnS₄ tetrahedron]", "S1, S2, S3, S4, S5, S6, S7, S8, S9, S10, S11, S12, S13, S14, S15, S16, S17, S18, S19, S20, S21, S22, S23 and S24": "4 Zn at 2.33 to 2.34 Å"}, "shortest_distances_of_other_pairs_Å": {"Zn–Zn": 3.81}, "lowest_mixture_of_other_formulas": [{"formula": "ZnS2", "space_group": "Pa-3", "share_of_atoms": 0.75, "formation_energy_eV_per_atom": -0.51, "structure_is_from": "the Materials Project"}, {"formula": "Zn", "share_of_atoms": 0.25}], "energy_above_that_mixture_meV_per_atom": -599}, "measured": ["Measured on ZnS (phase not stated): band gap 3.54 eV (298 K).", "Measured on ZnS (sphalerite, F-43m): band gap 3.7 eV (0 K).", "Measured on ZnS (β, F-43m): band gap 3.54 eV (300 K).", "Measured on ZnS (zincblende, F-43m): band gap 3.8 eV (direct).", "Measured on ZnS (β, F-43m): band gap 3.6 eV (0 K).", "Measured on ZnS (zinc blende, F-43m): cohesive energy 609 kJ/mol, or 3.16 eV per atom.", "Measured on ZnS (phase not stated): cohesive energy 3.16 eV per atom.", "Measured on ZnS (phase not stated): cohesive energy 3.18 eV per atom (printed per chemical bond, four bonds per atom pair).", "Measured on ZnS (wurtzite, P63mc): density 4.09 g/cm³ (natural mineral).", "Measured on ZnS (wurtzite 2H, P63mc): density 4.09 g/cm³ (X-ray density).", "Measured on ZnS (β, hexagonal 6mm, P63mc): density 4.1 g/cm³ (single crystal).", "Measured on ZnS (β, F-43m): formation enthalpy -203 kJ/mol.", "Measured on ZnS (F-43m): formation enthalpy -205.98 kJ/mol (298 K, more stable of two crystalline forms).", "Measured on ZnS (F-43m): formation enthalpy -206 kJ/mol (298 K, thermochemical tables).", "Measured on ZnS (10-layer polytype, P63mc): volume 19.76 Å³/atom (diffraction).", "Measured on ZnS (8-layer polytype, P63mc): volume 19.71 Å³/atom (diffraction).", "Measured on ZnS (P63mc): volume 19.81 Å³/atom (diffraction)."], "structure": {"cell": {"a": 3.81, "c": 74.71}, "sites": [["Zn", "1a", 0, 0, 0], ["Zn", "1a", 0, 0, 0.0834], ["Zn", "1a", 0, 0, 0.1668], ["Zn", "1a", 0, 0, 0.2918], ["Zn", "1a", 0, 0, 0.3752], ["Zn", "1a", 0, 0, 0.5001], ["Zn", "1a", 0, 0, 0.6251], ["Zn", "1a", 0, 0, 0.7501], ["Zn", "1a", 0, 0, 0.8751], ["Zn", "1b", "1/3", "2/3", 0.0417], ["Zn", "1b", "1/3", "2/3", 0.2085], ["Zn", "1b", "1/3", "2/3", 0.3335], ["Zn", "1b", "1/3", "2/3", 0.4585], ["Zn", "1b", "1/3", "2/3", 0.5834], ["Zn", "1b", "1/3", "2/3", 0.7083], ["Zn", "1b", "1/3", "2/3", 0.7918], ["Zn", "1b", "1/3", "2/3", 0.9167], ["Zn", "1c", "2/3", "1/3", 0.1251], ["Zn", "1c", "2/3", "1/3", 0.2501], ["Zn", "1c", "2/3", "1/3", 0.4168], ["Zn", "1c", "2/3", "1/3", 0.5418], ["Zn", "1c", "2/3", "1/3", 0.6667], ["Zn", "1c", "2/3", "1/3", 0.8334], ["Zn", "1c", "2/3", "1/3", 0.9584], ["S", "1a", 0, 0, 0.0522], ["S", "1a", 0, 0, 0.1356], ["S", "1a", 0, 0, 0.2605], ["S", "1a", 0, 0, 0.344], ["S", "1a", 0, 0, 0.4689], ["S", "1a", 0, 0, 0.5938], ["S", "1a", 0, 0, 0.7188], ["S", "1a", 0, 0, 0.8438], ["S", "1a", 0, 0, 0.9688], ["S", "1b", "1/3", "2/3", 0.0104], ["S", "1b", "1/3", "2/3", 0.1773], ["S", "1b", "1/3", "2/3", 0.3022], ["S", "1b", "1/3", "2/3", 0.4273], ["S", "1b", "1/3", "2/3", 0.5522], ["S", "1b", "1/3", "2/3", 0.6771], ["S", "1b", "1/3", "2/3", 0.7605], ["S", "1b", "1/3", "2/3", 0.8855], ["S", "1c", "2/3", "1/3", 0.0938], ["S", "1c", "2/3", "1/3", 0.2189], ["S", "1c", "2/3", "1/3", 0.3856], ["S", "1c", "2/3", "1/3", 0.5105], ["S", "1c", "2/3", "1/3", 0.6355], ["S", "1c", "2/3", "1/3", 0.8022], ["S", "1c", "2/3", "1/3", 0.9271]], "relaxed_in": "r²SCAN", "before_relaxation": {"source": "a calculated one from the Materials Project", "space_group": "P3m1", "cell": {"a": 3.808, "c": 74.695}, "sites": [["Zn", "1a", 0, 0, 0], ["Zn", "1a", 0, 0, 0.0834], ["Zn", "1a", 0, 0, 0.1667], ["Zn", "1a", 0, 0, 0.2916], ["Zn", "1a", 0, 0, 0.375], ["Zn", "1a", 0, 0, 0.4999], ["Zn", "1a", 0, 0, 0.6249], ["Zn", "1a", 0, 0, 0.75], ["Zn", "1a", 0, 0, 0.875], ["Zn", "1b", "1/3", "2/3", 0.0417], ["Zn", "1b", "1/3", "2/3", 0.2082], ["Zn", "1b", "1/3", "2/3", 0.3332], ["Zn", "1b", "1/3", "2/3", 0.4582], ["Zn", "1b", "1/3", "2/3", 0.5832], ["Zn", "1b", "1/3", "2/3", 0.7082], ["Zn", "1b", "1/3", "2/3", 0.7917], ["Zn", "1b", "1/3", "2/3", 0.9167], ["Zn", "1c", "2/3", "1/3", 0.125], ["Zn", "1c", "2/3", "1/3", 0.2499], ["Zn", "1c", "2/3", "1/3", 0.4166], ["Zn", "1c", "2/3", "1/3", 0.5416], ["Zn", "1c", "2/3", "1/3", 0.6666], ["Zn", "1c", "2/3", "1/3", 0.8334], ["Zn", "1c", "2/3", "1/3", 0.9584], ["S", "1a", 0, 0, 0.0522], ["S", "1a", 0, 0, 0.1355], ["S", "1a", 0, 0, 0.2604], ["S", "1a", 0, 0, 0.3437], ["S", "1a", 0, 0, 0.4687], ["S", "1a", 0, 0, 0.5937], ["S", "1a", 0, 0, 0.7187], ["S", "1a", 0, 0, 0.8438], ["S", "1a", 0, 0, 0.9688], ["S", "1b", "1/3", "2/3", 0.0104], ["S", "1b", "1/3", "2/3", 0.177], ["S", "1b", "1/3", "2/3", 0.302], ["S", "1b", "1/3", "2/3", 0.427], ["S", "1b", "1/3", "2/3", 0.552], ["S", "1b", "1/3", "2/3", 0.677], ["S", "1b", "1/3", "2/3", 0.7605], ["S", "1b", "1/3", "2/3", 0.8855], ["S", "1c", "2/3", "1/3", 0.0938], ["S", "1c", "2/3", "1/3", 0.2187], ["S", "1c", "2/3", "1/3", 0.3854], ["S", "1c", "2/3", "1/3", 0.5104], ["S", "1c", "2/3", "1/3", 0.6354], ["S", "1c", "2/3", "1/3", 0.8022], ["S", "1c", "2/3", "1/3", 0.9272]]}}, "notes_on_the_results": {"notes": ["Through its 4 S, each Zn shares corners with 12 Zn (Zn–S–Zn 109 to 110°).", "Another structure of this formula, a measured one (COD 9000107) in space group F-43m, lies 1 meV per atom below the crystal, which counts as a tie, and has nearly the same volume.", "No moments survive from a start with parallel spins.", "The band gap is direct, at Γ."]}, "run_times": {"relaxation_and_ground_state": ["The learned potential PET-MAD, first guess at the structure, which DFT may not use (48 atoms): 18 s on 4 vCPUs (Intel Xeon).", "r²SCAN single point, 2 runs (48 atoms): 19 s (100 k-points) and 57 s (36 k-points, spin-polarised) on 16 vCPUs.", "r²SCAN relaxation (48 atoms, 36 k-points, 4 steps): 29 s on 16 vCPUs (Intel Xeon).", "r²SCAN single point with band energies, 2 runs (48 atoms, 36 k-points): 13 s (bands at 8 k-points) and 57 s (bands at 28 k-points) on 16 vCPUs.", "Together these used 48 vCPU-minutes."]}}